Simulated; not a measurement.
{"formula": "Mg14TiVO16", "space_group": "P4/mmm", "property": "relaxed structure and formation energy", "method": {"name": "r²SCAN+U (U = 1.4 eV on Ti and 1 eV on V)", "program": "dft", "known_error": "On oxides and halides with a U in our tests, it missed measured formation enthalpies by 0.03 eV per atom and volumes by 1% on average. Its competing phases and elements may have used any of our builds. Put on one zero, their energies agreed within 0.13 meV per atom in nine of ten, but about one magnetic run in fifty ended in another state."}, "notes": ["A learned potential took the relaxation's first steps, and DFT finished it. No distortion of lower symmetry was looked for, except any that an order of spins or orbitals brings, so the crystal may be unstable against one.", "The hull is built from a list of measured and predicted phases of these elements, in the same method. Most of those were relaxed by a learned potential and then loosely by DFT, which in a few left the potential's cell as it was.", "The energies of the metals with a U, and of O₂, F₂ and Cl₂, each have a shift that is fitted to measured formation enthalpies.", "A label such as Mg1 counts that element's sites, in the structure's order.", "The formation energy is relative to hcp Mg, Ti's fitted energy, V's fitted energy and O₂'s fitted energy.", "Our list of phases has no other structure of this formula, so none was compared.", "The relaxed crystal is itself among the listed phases, one from the Materials Project.", "In our tests on oxides, the gap in r²SCAN with a U missed measured ones by 0.5 eV on average, and was about as often too wide as too narrow.", "r²SCAN+U can choose the wrong magnetic order, or give one to a crystal that really has none."], "caution": "Some of these results are doubtful; see the notes after them.", "structure": {"cell": {"a": 8.469, "c": 4.233}, "sites": [["Mg", "2e", 0, 0.5, 0.5], ["Mg", "4k", 0.2506, 0.2506, 0.5], ["Mg", "4l", 0.253, 0, 0], ["Mg", "4n", 0.2494, 0.5, 0], ["Ti", "1b", 0, 0, 0.5], ["V", "1d", 0.5, 0.5, 0.5], ["O", "1a", 0, 0, 0], ["O", "1c", 0.5, 0.5, 0], ["O", "2f", 0, 0.5, 0], ["O", "4j", 0.25, 0.25, 0], ["O", "4m", 0.2575, 0, 0.5], ["O", "4o", 0.2463, 0.5, 0.5]], "relaxed_in": "r²SCAN+U (U = 1.4 eV on Ti and 1 eV on V)", "before_relaxation": {"source": "a calculated one from the Materials Project", "space_group": "P4/mmm", "cell": {"a": 8.575, "c": 4.27}, "sites": [["Mg", "2e", 0, 0.5, 0.5], ["Mg", "4k", 0.2502, 0.2502, 0.5], ["Mg", "4l", 0.2528, 0, 0], ["Mg", "4n", 0.2496, 0.5, 0], ["Ti", "1b", 0, 0, 0.5], ["V", "1d", 0.5, 0.5, 0.5], ["O", "1a", 0, 0, 0], ["O", "1c", 0.5, 0.5, 0], ["O", "2f", 0, 0.5, 0], ["O", "4j", 0.2499, 0.2499, 0], ["O", "4m", 0.2568, 0, 0.5], ["O", "4o", 0.246, 0.5, 0.5]]}}, "values": {"formation_energy_eV_per_atom": -2.934, "energy_above_hull_meV_per_atom": 49, "band_gap_eV": 1.45, "density_g_per_cm3": 3.8, "volume_Å3_per_atom": 9.49, "magnetic_order": "antiferromagnetic", "kind_of_order_is_decided_in_this_method": true, "net_moment_μB_per_formula_unit": 0.0, "dimensions_of_bonding": 3, "is_polar": false, "nearest_neighbours_Å": {"Mg–O": 2.05, "Ti–O": 2.12, "V–O": 2.12}, "neighbours": {"Mg1": "6 O (2 at 2.05, 2 at 2.09 and 2 at 2.12 Å) [MgO₆ octahedron]", "Mg2, Mg3 and Mg4": "6 O at 2.09 to 2.14 Å [MgO₆ octahedron]", "Ti": "6 O (2 at 2.12 and 4 at 2.18 Å) [TiO₆ octahedron]", "V": "6 O (2 at 2.12 and 4 at 2.15 Å) [VO₆ octahedron]", "O1": "2 Ti at 2.12 Å and 4 Mg at 2.14 Å", "O2": "2 V at 2.12 Å and 4 Mg at 2.12 Å", "O3 and O4": "6 Mg at 2.09 to 2.12 Å", "O5": "5 Mg (1 at 2.05 and 4 at 2.12 Å) and 1 Ti at 2.18 Å", "O6": "5 Mg (1 at 2.09, 2 at 2.11 and 2 at 2.12 Å) and 1 V at 2.15 Å"}, "shortest_distances_of_other_pairs_Å": {"Mg–Mg": 2.97, "Mg–V": 2.99, "Mg–Ti": 3.0}, "lowest_mixture_of_other_formulas": [{"formula": "MgO", "space_group": "Fm-3m", "share_of_atoms": 0.812, "formation_energy_eV_per_atom": -3.047, "structure_is_from": "the Materials Project"}, {"formula": "MgTiO3", "space_group": "R-3", "share_of_atoms": 0.156, "formation_energy_eV_per_atom": -3.251, "structure_is_from": "the Materials Project"}, {"formula": "V", "share_of_atoms": 0.031}], "energy_above_that_mixture_meV_per_atom": 49}, "notes_on_the_results": {"notes": ["Through its 6 O, each Mg shares edges with 10 to 12 Mg, 0 to 2 Ti and 0 to 2 V, and corners with 2 to 6 Mg (Mg–O–Mg 177 to 180°), 0 to 2 Ti and 0 to 2 V. Through its 6 O, Ti shares edges with 12 Mg, and corners with 4 Mg and 2 Ti (Ti–O–Ti 180°). Through its 6 O, V shares edges with 12 Mg, and corners with 4 Mg and 2 V (V–O–V 180°).", "The lowest calculated mixture of competing phases rests on the fitted energy of V, with which that metal's compounds are usually off by 0.1 eV for each of its atoms, and seldom by over 0.3. Alloys and other metal-rich compounds of V are left out in r²SCAN+U, and one of them might lower the mixture.", "Occupations of the d shells' natural orbitals, out of 1 for each spin, with U = 1.4 eV on Ti and 1 eV on V: Ti, majority 0.98 × 2, 0.16, 0.14, 0.07 and minority 0.14, 0.13, 0.07 × 2, 0.06; V, majority 0.99 × 3, 0.16 × 2 and minority 0.14, 0.13, 0.06 × 2, 0.05.", "The electrons with a U may settle in several states, and this is the lowest that a search found in this cell. The orbitals with a U have less symmetry than the starting structure, and the atoms were free to follow.", "Whether the band gap is direct is left open, since the calculated cell, of 64 atoms, is nearly 32 copies of a smaller one, whose bands it folds together."]}, "run_times": {"relaxation_and_ground_state": ["The learned potential PET-OMat, first guess at the structure, which DFT may not use (32 atoms): 8 s on 4 vCPUs (AMD EPYC).", "r²SCAN+U single point (32 atoms, 32 k-points, spin-polarised): 70 s on 4 vCPUs (Intel Xeon).", "r²SCAN+U search for the lowest filling of the orbitals, 2 runs (spin-polarised, light settings): 47 s (64 atoms, 4 k-points) and 5.0 min (32 atoms, 8 k-points) on 4 vCPUs (Intel Xeon).", "r²SCAN+U single point, 6 runs (32 atoms): from 33 s (45 k-points, light settings) to 61 s (32 k-points, spin-polarised) on 4 vCPUs (Intel Xeon), summing to 5.2 min.", "r²SCAN+U single point, 14 runs (spin-polarised): from 7 s (32 atoms, 45 k-points, light settings) to 83 s (32 atoms, 192 k-points) on 16 vCPUs, summing to 6.3 min.", "r²SCAN+U relaxation, 4 runs (spin-polarised): from 54 s (32 atoms, 64 k-points, 5 steps) to 2.1 min (64 atoms, 96 k-points, 5 steps) on 16 vCPUs, summing to 5.1 min.", "r²SCAN+U single point with band energies, 2 runs (64 atoms, 96 k-points, spin-polarised): 55 s (bands at 47 k-points) and 99 s (bands at 20 k-points) on 16 vCPUs.", "Together these used 4.5 vCPU-hours."]}}